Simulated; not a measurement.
{"material": "LaAl₀.₇₅Y₀.₂₅O₃/KNbO₃ on LaAl₀.₇₅Y₀.₂₅O₃(001)", "family": "junctions of perovskite oxides", "design": {"substrate": "LaAl0.75Y0.25O3", "face": "001", "first": "LaAl0.75Y0.25O3", "second": "KNbO3"}, "junction": "LaAl₀.₇₅Y₀.₂₅O₃/KNbO₃ on LaAl₀.₇₅Y₀.₂₅O₃(001)", "structure": "perovskite", "substrate": "LaAl₀.₇₅Y₀.₂₅O₃", "face": "(001)", "method": {"program": "dft", "version": "0.2.0 for most permittivities and relaxations of superlattices", "settings": "PAW at 520 eV. Each layer is relaxed in r²SCAN as a strained bulk crystal. Its band edges are those of a dielectric-dependent hybrid, which is PBE0 with its share of exact exchange set once to the inverse of the layer's electronic permittivity in r²SCAN. r²SCAN adds the shifts from a finer k-mesh and from spin–orbit coupling. The potentials at the atoms of an r²SCAN superlattice line up the two layers, whose middles are held while the interfaces relax, and the barriers are the mean of its two interfaces'."}, "check_against_measurements": {"summary": "The barrier for holes was compared with five measured junctions (Schafranek et al., 2011; Treske et al., 2015; Baniecki et al., 2017; Kim et al., 2019; Hoffmann et al., 2026), which are too few for a verdict. Two of the five are photoemission values that their authors think 0.3 and 0.4 eV too small, and two more junctions were left out since laboratories disagree. Its mean error was 0.58 eV in a value, more than the measured values' mean size of 0.34 eV, and 0.43 eV in a change between two junctions, which beats predicting no change (0.73 eV) only through one of the five. Two barriers calculated as 1.1 eV were measured as 0.16 and 0.30 eV, and one calculated as −0.54 eV as 0.15 eV. HSE06, which hadn't been chosen beforehand, did better on the same five, with 0.37 eV in a value and 0.16 eV in a change. The barrier for electrons did worse than predicting no change, with a mean error of 1.2 eV on six junctions, whose values were derived from valence offsets and gaps, or from tunnelling fits that their authors call underestimates (Kim et al., 2017 and 2019; Cho et al., 2021). Alloys and the gaps are unchecked.", "properties": {"barrier for holes": {"bar": "missed, with too few cases, an error in a change of 0.43 eV, against a bar of 0.35 and 0.73 for predicting no change, and an error in a value of 0.58 eV, against a bar of 0.17", "least_change_taken_as_resolved": "0.75 eV"}}, "failed": {"barrier for electrons": "an error in a change of 0.83 eV, against a bar of 0.13 and 0.27 for predicting no change"}}, "warnings": "An alloy is one small ordered cell, the interfaces are undoped, and the atoms don't vibrate. Whether a layer could be grown, or would relax its strain, separate or take another structure, is untested. Each bulk layer keeps a centre of inversion, so a ferroelectric is calculated unpolarised. The superlattice's free planes can polarise. In five junctions with a titanate, barring their moves in the plane changed the r²SCAN line-up by up to 0.05 eV. Relaxed in the DFT code's r²SCAN, eleven alloys' lattice constants lay from 0.1% below to 0.8% above the interpolated ones, so an alloy's strains can be out by that much. Two B cations in equal amounts are in rock-salt order, whose gap may be far from a random alloy's. The layers share an AO plane at one interface and a BO₂ plane at the other, and the barriers are the mean of the two. Those planes leave no charge even where the cations' valences differ, so any electron gas is left out.", "definitions": "The barrier for electrons is the second layer's conduction edge less the first's, and that for holes is the first's valence edge less the second's. Of the four methods, the last is the result, and the only one that the check against measurements speaks of. The substrate only sets the lattice in the plane. Strain is positive under tension, against a lattice that in an alloy is interpolated linearly between calculated ones.", "barriers_from_the_first_layer_into_the_second_eV": {"r²SCAN": {"electrons": -3.078, "holes": 0.349}, "HSE06": {"electrons": -3.249, "holes": 0.288}, "dielectric-dependent hybrid": {"electrons": -3.371, "holes": 0.006}, "that hybrid with spin–orbit coupling": {"electrons": -3.413, "holes": 0.003}}, "calculated_alignment": "between straddling and staggered, as one barrier is under 0.1 eV", "layers": [{"material": "LaAl₀.₇₅Y₀.₂₅O₃", "is_an_ordered_model_of_an_alloy": true, "strains_along_the_cell_vectors_in_the_plane_percent": [0.0, 0.0], "principal_strains_in_the_plane_percent": [0.0, 0.0], "strain_along_the_growth_percent": 0.96, "mean_bonds_A": {"Al–O": 1.936, "Y–O": 2.175}, "mean_B_O_B_angles_degrees": {"in the plane": 158.1, "across the plane": 160.3}, "electronic_permittivity_r2scan": 4.4, "share_of_exact_exchange": 0.227, "orbitals_of_the_edges_r2scan": {"valence": {"O 2p": 0.948, "Y 4p": 0.006, "La 5p": 0.011, "La 5d": 0.017, "La 4f": 0.015}, "conduction": {"O 2s": 0.031, "O 2p": 0.056, "Y 4d": 0.008, "La 5d": 0.562, "La 4f": 0.343}}, "gap_eV": {"r²SCAN": 4.732, "HSE06": 5.857, "dielectric-dependent hybrid": 6.394, "that hybrid with spin–orbit coupling": 6.394}, "structure_before_relaxing_A": {"symbols": ["O", "O", "O", "O", "O", "O", "O", "O", "O", "O", "O", "O", "Al", "Al", "Al", "Y", "La", "La", "La", "La"], "cell": [[5.522, 0.0, 0.0], [0.0, 5.522, 0.0], [0.0, 0.0, 7.809]], "positions": [[1.24245, 1.51855, -0.195232], [4.00345, 1.24245, 0.195232], [1.51855, 4.27955, -0.195232], [4.27955, 4.00345, 0.195232], [0.27609, 0.0, 1.95225], [2.48491, 2.761, 1.95225], [1.24245, 1.51855, 4.099732], [4.00345, 1.24245, 3.709268], [1.51855, 4.27955, 4.099732], [4.27955, 4.00345, 3.709268], [-0.27609, 0.0, 5.85675], [3.03709, 2.761, 5.85675], [0.0, 0.0, 0.0], [2.761, 2.761, 0.0], [0.0, 0.0, 3.9045], [2.761, 2.761, 3.9045], [2.761, 0.0, 1.95225], [0.0, 2.761, 1.95225], [2.761, 0.0, 5.85675], [0.0, 2.761, 5.85675]]}, "structure_after_relaxing_A": {"symbols": ["O", "O", "O", "O", "O", "O", "O", "O", "O", "O", "O", "O", "Al", "Al", "Al", "Y", "La", "La", "La", "La"], "cell": [[5.522, 0.0, 0.0], [0.0, 5.522, 0.0], [-0.009253, 0.070993, 7.883595]], "positions": [[1.378184, 1.429634, 7.624519], [4.161838, 1.384603, 0.217085], [1.35091, 4.208391, 7.666509], [4.134563, 4.16336, 0.259075], [0.347309, 0.085542, 1.904316], [2.434323, 2.75848, 1.794451], [0.936857, 1.627287, 4.188919], [3.943861, 0.99094, 3.681636], [1.568886, 4.602054, 4.201958], [4.57589, 3.965706, 3.694675], [5.165438, -0.014548, 5.979279], [3.078424, 2.834513, 6.089143], [-0.0, -0.0, 0.0], [2.761, 2.761, 0.0], [-0.004626, 0.035497, 3.941797], [2.756374, 2.796497, 3.941797], [2.764251, -0.026788, 1.867159], [-0.008764, 2.688534, 1.879431], [2.748496, 0.097782, 6.016436], [-0.000489, 2.904459, 6.004164]]}}, {"material": "KNbO₃", "is_an_ordered_model_of_an_alloy": false, "strains_along_the_cell_vectors_in_the_plane_percent": [-2.3, -2.3], "principal_strains_in_the_plane_percent": [-2.3, -2.3], "strain_along_the_growth_percent": 0.92, "mean_bonds_A": {"Nb–O": 1.974}, "mean_B_O_B_angles_degrees": {"in the plane": 179.7, "across the plane": 179.9}, "electronic_permittivity_r2scan": 5.63, "share_of_exact_exchange": 0.178, "orbitals_of_the_edges_r2scan": {"valence": {"O 2p": 0.999}, "conduction": {"Nb 4d": 1.0}}, "gap_eV": {"r²SCAN": 2.003, "HSE06": 2.895, "dielectric-dependent hybrid": 3.029, "that hybrid with spin–orbit coupling": 2.984}, "structure_before_relaxing_A": {"symbols": ["O", "O", "O", "O", "O", "O", "O", "O", "O", "O", "O", "O", "Nb", "Nb", "Nb", "Nb", "K", "K", "K", "K"], "cell": [[5.522, 0.0, 0.0], [0.0, 5.522, 0.0], [0.0, 0.0, 8.104364]], "positions": [[1.24245, 1.51855, -0.202638], [4.00345, 1.24245, 0.202638], [1.51855, 4.27955, -0.202638], [4.27955, 4.00345, 0.202638], [0.276061, 0.0, 2.026091], [2.484939, 2.761, 2.026091], [1.24245, 1.51855, 4.25482], [4.00345, 1.24245, 3.849544], [1.51855, 4.27955, 4.25482], [4.27955, 4.00345, 3.849544], [-0.276061, 0.0, 6.078273], [3.037061, 2.761, 6.078273], [0.0, 0.0, 0.0], [2.761, 2.761, 0.0], [0.0, 0.0, 4.052182], [2.761, 2.761, 4.052182], [2.761, 0.0, 2.026091], [0.0, 2.761, 2.026091], [2.761, 0.0, 6.078273], [0.0, 2.761, 6.078273]]}, "structure_after_relaxing_A": {"symbols": ["O", "O", "O", "O", "O", "O", "O", "O", "O", "O", "O", "O", "Nb", "Nb", "Nb", "Nb", "K", "K", "K", "K"], "cell": [[5.522, 0.0, 0.0], [0.0, 5.522, 0.0], [0.0, 0.0, 8.065835]], "positions": [[1.377415, 1.383573, 8.064866], [4.138415, 1.377427, 0.000969], [1.383585, 4.144573, 8.064866], [4.144585, 4.138427, 0.000969], [0.001115, 0.000255, 2.016459], [2.759885, 2.761255, 2.016459], [1.377415, 1.383573, 4.033886], [4.138415, 1.377427, 4.031949], [1.383585, 4.144573, 4.033886], [4.144585, 4.138427, 4.031949], [5.520885, -0.000255, 6.049376], [2.762115, 2.760745, 6.049376], [0.0, 0.0, 0.0], [2.761, 2.761, 0.0], [0.0, 0.0, 4.032918], [2.761, 2.761, 4.032918], [2.761118, 2.5e-05, 2.016459], [-0.000118, 2.761025, 2.016459], [2.760882, -2.5e-05, 6.049376], [0.000118, 2.760975, 6.049376]]}}], "superlattice": {"thicknesses_A": {"KNbO₃": 22.2, "LaAl₀.₇₅Y₀.₂₅O₃": 25.6}, "atoms_held": [1, 3, 6, 8, 11, 14, 17, 20, 23, 26, 29, 31, 34, 36, 39, 42, 45, 48, 51, 53, 56, 59, 63, 66, 70, 73, 76, 79, 82, 85, 89, 92, 95, 98, 102, 105, 108, 111, 115, 118], "structure_before_relaxing_A": {"symbols": ["O", "O", "O", "O", "O", "O", "O", "O", "O", "O", "O", "O", "O", "O", "O", "O", "O", "O", "O", "O", "O", "O", "O", "O", "O", "O", "O", "O", "O", "O", "O", "O", "O", "Nb", "Nb", "Nb", "Nb", "Nb", "Nb", "Nb", "Nb", "Nb", "Nb", "Nb", "K", "K", "K", "K", "K", "K", "K", "K", "K", "K", "K", "O", "O", "O", "O", "O", "O", "O", "O", "O", "O", "O", "O", "O", "O", "O", "O", "O", "O", "O", "O", "O", "O", "O", "O", "O", "O", "O", "O", "O", "O", "O", "O", "O", "O", "O", "O", "O", "O", "O", "Al", "Al", "Al", "Al", "Al", "Al", "Al", "Al", "Al", "Al", "Y", "Y", "Y", "La", "La", "La", "La", "La", "La", "La", "La", "La", "La", "La", "La", "La"], "cell": [[5.522, 0.0, 0.0], [0.0, 5.522, 0.0], [-0.030072, 0.230727, 47.80273]], "positions": [[1.347343, 1.6143, 47.801761], [1.377415, 1.383573, 8.064866], [1.377415, 1.383573, 16.130701], [4.138415, 1.377427, 8.066804], [4.138415, 1.377427, 16.132639], [1.353513, 4.3753, 47.801761], [1.383585, 4.144573, 8.064866], [1.383585, 4.144573, 16.130701], [4.144585, 4.138427, 8.066804], [4.144585, 4.138427, 16.132639], [0.001115, 5.522255, 2.016459], [0.001115, 5.522255, 10.082294], [0.001115, 5.522255, 18.148129], [2.759885, 2.761255, 2.016459], [2.759885, 2.761255, 10.082294], [2.759885, 2.761255, 18.148129], [1.377415, 1.383573, 4.033886], [1.377415, 1.383573, 12.099721], [1.377415, 1.383573, 20.165556], [4.138415, 1.377427, 4.031949], [4.138415, 1.377427, 12.097784], [4.138415, 1.377427, 20.163619], [1.383585, 4.144573, 4.033886], [1.383585, 4.144573, 12.099721], [1.383585, 4.144573, 20.165556], [4.144585, 4.138427, 4.031949], [4.144585, 4.138427, 12.097784], [4.144585, 4.138427, 20.163619], [-0.001115, 5.521745, 6.049376], [-0.001115, 5.521745, 14.115211], [2.762115, 2.760745, 6.049376], [2.762115, 2.760745, 14.115211], [2.762115, 2.760745, 22.181046], [-0.0, -0.0, -0.0], [-0.0, 5.522, 8.065835], [-0.0, 5.522, 16.13167], [2.761, 2.761, 8.065835], [2.761, 2.761, 16.13167], [-0.0, 5.522, 4.032918], [-0.0, 5.522, 12.098753], [-0.0, 5.522, 20.164588], [2.761, 2.761, 4.032918], [2.761, 2.761, 12.098753], [2.761, 2.761, 20.164588], [2.761118, 5.522025, 2.016459], [2.761118, 5.522025, 10.082294], [2.761118, 5.522025, 18.148129], [-0.000118, 2.761025, 2.016459], [-0.000118, 2.761025, 10.082294], [-0.000118, 2.761025, 18.148129], [2.760882, 5.521975, 6.049376], [2.760882, 5.521975, 14.115211], [0.000118, 2.760975, 6.049376], [0.000118, 2.760975, 14.115211], [0.000118, 2.760975, 22.181046], [1.385124, 1.376389, 23.892869], [1.375871, 1.447382, 31.776464], [1.366618, 1.518375, 39.660059], [4.159525, 1.402351, 24.36903], [4.150272, 1.473344, 32.252625], [4.141019, 1.544337, 40.13622], [4.161838, 1.384603, 0.217085], [1.35785, 4.155146, 23.934859], [1.348597, 4.226139, 31.818454], [1.339344, 4.297132, 39.702049], [4.13225, 4.181108, 24.41102], [4.122997, 4.252101, 32.294615], [4.113744, 4.323094, 40.17821], [4.134563, 4.16336, 0.259075], [0.344996, 5.62529, 26.056261], [0.335743, 0.174283, 33.939856], [0.32649, 0.245276, 41.823451], [2.43201, 2.776228, 25.946396], [2.422757, 2.847221, 33.829991], [2.413504, 2.918214, 41.713586], [0.934544, 1.645035, 28.340864], [0.925291, 1.716028, 36.224459], [0.916038, 1.787021, 44.108054], [3.941548, 1.008688, 27.833581], [3.932295, 1.079681, 35.717176], [3.923042, 1.150674, 43.600771], [1.566573, 4.619802, 28.353903], [1.55732, 4.690795, 36.237498], [1.548067, 4.761788, 44.121093], [4.573577, 3.983454, 27.84662], [4.564324, 4.054447, 35.730215], [4.555071, 4.12544, 43.61381], [5.172378, 5.454207, 22.247629], [5.163125, 5.5252, 30.131224], [5.153872, 5.596193, 38.014819], [5.144619, 5.667186, 45.898414], [3.076111, 2.852261, 30.241088], [3.066858, 2.923254, 38.124683], [3.057605, 2.994247, 46.008278], [-0.002313, 5.539748, 24.151945], [-0.011566, 5.610741, 32.03554], [-0.020819, 5.681734, 39.919135], [2.758687, 2.778748, 24.151945], [2.749434, 2.849741, 32.03554], [2.740181, 2.920734, 39.919135], [2.761, 2.761, 0.0], [-0.006939, 5.575245, 28.093742], [-0.016192, 5.646238, 35.977337], [-0.025445, 5.717231, 43.860932], [2.754061, 2.814245, 28.093742], [2.744808, 2.885238, 35.977337], [2.735555, 2.956231, 43.860932], [2.761938, 5.51296, 26.019104], [2.752685, 5.583953, 33.902699], [2.743432, 5.654946, 41.786294], [-0.011077, 2.706282, 26.031376], [-0.02033, 2.777275, 33.914971], [5.492417, 2.848268, 41.798566], [2.755436, 5.566537, 22.284786], [2.746183, 5.63753, 30.168381], [2.73693, 0.186523, 38.051976], [2.727677, 0.257516, 45.935571], [-0.002802, 2.922207, 30.156109], [-0.012055, 2.9932, 38.039704], [-0.021308, 3.064193, 45.923299]]}, "structure_after_relaxing_A": {"symbols": ["O", "O", "O", "O", "O", "O", "O", "O", "O", "O", "O", "O", "O", "O", "O", "O", "O", "O", "O", "O", "O", "O", "O", "O", "O", "O", "O", "O", "O", "O", "O", "O", "O", "Nb", "Nb", "Nb", "Nb", "Nb", "Nb", "Nb", "Nb", "Nb", "Nb", "Nb", "K", "K", "K", "K", "K", "K", "K", "K", "K", "K", "K", "O", "O", "O", "O", "O", "O", "O", "O", "O", "O", "O", "O", "O", "O", "O", "O", "O", "O", "O", "O", "O", "O", "O", "O", "O", "O", "O", "O", "O", "O", "O", "O", "O", "O", "O", "O", "O", "O", "O", "Al", "Al", "Al", "Al", "Al", "Al", "Al", "Al", "Al", "Al", "Y", "Y", "Y", "La", "La", "La", "La", "La", "La", "La", "La", "La", "La", "La", "La", "La"], "cell": [[5.522, 0.0, 0.0], [0.0, 5.522, 0.0], [-0.030072, 0.230727, 47.80273]], "positions": [[1.403964, 1.600095, 47.601796], [1.377415, 1.383573, 8.064866], [1.390869, 1.376298, 16.130363], [4.138415, 1.377427, 8.066804], [4.148564, 1.394723, 16.150514], [1.355713, 4.33305, 47.618415], [1.383585, 4.144573, 8.064866], [1.372111, 4.13476, 16.140367], [4.144585, 4.138427, 8.066804], [4.131683, 4.152037, 16.144824], [0.080394, 5.525187, 2.015824], [0.001115, 5.522255, 10.082294], [0.015802, 5.53671, 18.163682], [2.706862, 2.753168, 2.00437], [2.759885, 2.761255, 10.082294], [2.739437, 2.769219, 18.178652], [1.376906, 1.378239, 4.051926], [1.377415, 1.383573, 12.099721], [1.229367, 1.539826, 20.230533], [4.147463, 1.373279, 4.002856], [4.138415, 1.377427, 12.097784], [3.926714, 1.18334, 20.237586], [1.381033, 4.147545, 4.047547], [1.383585, 4.144573, 12.099721], [1.581195, 4.358664, 20.307395], [4.151306, 4.144685, 3.999048], [4.144585, 4.138427, 12.097784], [4.30074, 3.994243, 20.139828], [-0.010955, 5.520741, 6.047658], [-0.001115, 5.521745, 14.115211], [2.771928, 2.761633, 6.072053], [2.762115, 2.760745, 14.115211], [2.840151, 2.803686, 22.16403], [-0.031801, 0.005803, 0.12348], [0.0, 5.522, 8.065835], [0.001003, 5.525009, 16.148392], [2.761, 2.761, 8.065835], [2.759756, 2.763652, 16.121445], [0.005151, 5.523545, 4.111411], [0.0, 5.522, 12.098753], [0.003156, 5.543098, 20.222793], [2.757885, 2.761939, 3.926486], [2.761, 2.761, 12.098753], [2.779616, 2.781691, 20.190788], [2.7648, 5.526433, 2.012007], [2.761118, 5.522025, 10.082294], [2.761671, 5.526075, 18.138057], [0.001142, 2.76766, 2.011509], [-0.000118, 2.761025, 10.082294], [0.003088, 2.763941, 18.130504], [2.762772, 5.522138, 6.050788], [2.760882, 5.521975, 14.115211], [0.000278, 2.761316, 6.050705], [0.000118, 2.760975, 14.115211], [0.004881, 2.781435, 22.289601], [1.481064, 1.304835, 23.986228], [1.375871, 1.447382, 31.776464], [1.373664, 1.509739, 39.670884], [4.146984, 1.386243, 24.230895], [4.150272, 1.473344, 32.252625], [4.1528, 1.556875, 40.130101], [4.179858, 1.435971, 0.029786], [1.39978, 4.189516, 24.053787], [1.348597, 4.226139, 31.818454], [1.329081, 4.290203, 39.715252], [4.097479, 4.234518, 24.256096], [4.122997, 4.252101, 32.294615], [4.102805, 4.335808, 40.175705], [4.097219, 4.165543, 0.058381], [0.248438, 5.658998, 26.048539], [0.335743, 0.174283, 33.939856], [0.303861, 0.241898, 41.82318], [2.531703, 2.759673, 25.918616], [2.422757, 2.847221, 33.829991], [2.426996, 2.910757, 41.708966], [0.91864, 1.656051, 28.290803], [0.925291, 1.716028, 36.224459], [0.900391, 1.811398, 44.064658], [3.894826, 0.970724, 27.90024], [3.932295, 1.079681, 35.717176], [3.913818, 1.134307, 43.62533], [1.56889, 4.631257, 28.303564], [1.55732, 4.690795, 36.237498], [1.591492, 4.796534, 44.060577], [4.596027, 3.957546, 27.805574], [4.564324, 4.054447, 35.730215], [4.581001, 4.109369, 43.63713], [5.412026, 5.526197, 22.161274], [5.176271, 5.511799, 30.126028], [5.153872, 5.596193, 38.014819], [5.242124, 5.671519, 45.827146], [3.070236, 2.864611, 30.232056], [3.066858, 2.923254, 38.124683], [2.975768, 2.987937, 45.999887], [0.041403, 5.543378, 24.160198], [-0.011566, 5.610741, 32.03554], [-0.026238, 5.685444, 39.912974], [2.734246, 2.775062, 24.089896], [2.749434, 2.849741, 32.03554], [2.744976, 2.922828, 39.916464], [2.783429, 2.768422, 0.077684], [-0.021874, 5.578078, 28.070014], [-0.016192, 5.646238, 35.977337], [-0.00711, 5.718725, 43.809195], [2.758298, 2.816623, 28.072515], [2.744808, 2.885238, 35.977337], [2.739952, 2.956865, 43.855473], [2.751142, 5.531418, 26.022194], [2.752685, 5.583953, 33.902699], [2.739067, 5.665984, 41.779778], [8.3e-05, 2.73892, 25.932137], [-0.02033, 2.777275, 33.914971], [5.502817, 2.863139, 41.784438], [2.791999, 5.531113, 22.453302], [2.746561, 5.637804, 30.150343], [2.73693, 0.186523, 38.051976], [2.740968, 0.245174, 45.918012], [-0.000197, 2.922402, 30.131785], [-0.012055, 2.9932, 38.039704], [-0.033534, 3.04001, 45.908092]]}}, "run_times": ["r²SCAN relaxation of a strained layer in the DFT code, 4 runs (20 atoms): 29 to 78 s each on 16 vCPUs (Intel Xeon).", "r²SCAN bands and permittivity of a strained layer in the DFT code, 2 runs (20 atoms): 75 to 154 s each on 16 vCPUs (Intel Xeon).", "r²SCAN, HSE06, dielectric-dependent hybrid and spin–orbit levels of a strained layer in the DFT code, 2 runs (20 atoms): 119 to 251 s each on 16 vCPUs (Intel Xeon).", "r²SCAN relaxation of the superlattice (120 atoms): 319 s on 16 vCPUs (Intel Xeon)."]}